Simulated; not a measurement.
{"formula": "TlOs(PO4)2", "space_group": "P-3", "property": "refractive index and optical absorption", "method": {"name": "r²SCAN by independent particles, moved to HSE06's gap, without excitons, local fields, phonons or spin–orbit coupling", "program": "dft", "known_error": "We have no test on magnets, and in our tests on 54 other crystals with direct gaps over 1.2 eV, it missed the refractive index measured below the gap by 3% on average."}, "notes": ["Spin–orbit coupling, which is left out, may change the gap and this spectrum.", "The onsets share the error of HSE06's gap. In our one test on a magnet of a 4d or 5d metal HSE06's gap was about 2 eV wider than the measured one, and in 44 magnetic insulators of 3d metals it missed by 0.7 eV on average.", "The remaining notes are on the crystal's structure and ground state.", "With spin–orbit coupling a gap in r²SCAN is usually too narrow, so it needn't be nearer the real one than the gap without.", "The magnetic orders were compared without spin–orbit coupling, which is strong on Os, and can change which is lowest.", "r²SCAN can choose the wrong magnetic order, or give one to a crystal that really has none."], "caution": "Some of these results are doubtful; see the notes after them.", "structure": {"cell": {"a": 4.823, "c": 8.65}, "sites": [["Tl", "1a", 0, 0, 0], ["Os", "1b", 0, 0, 0.5], ["P", "2d", "1/3", "2/3", 0.3009], ["O", "2d", "1/3", "2/3", 0.1294], ["O", "6g", 0.0544, 0.3487, 0.3678]], "relaxed_in": "r²SCAN", "starting_structure": "a calculated one, made by putting other elements into a structure from the Materials Project or the Crystallography Open Database and relaxing it with the learned potential PET-OMat"}, "values": {"refractive_index_at_long_wavelengths": 1.99, "electronic_permittivity": 3.97, "refractive_index_at_589_nm": 2.15, "refractive_index_at_589_nm_by_polarisation": {"across c": 2.17, "along c": 2.1}, "birefringence_at_long_wavelengths": 0.037, "birefringence_at_589_nm": 0.133, "abbe_number": null, "onset_of_direct_absorption_at_1_per_μm_eV": 2.33, "onset_above_band_gap_eV": 0.1, "onset_of_direct_absorption_at_10_per_μm_eV": 2.85, "direct_absorption_at_589_nm_per_μm": 0, "efficiency_of_an_ideal_solar_cell_0.5_μm_thick_by_direct_absorption_percent": 14.3}, "ground_state": {"method": "r²SCAN", "program": "dft", "energy_above_hull_meV_per_atom": 6, "magnetic_order": "antiferromagnetic"}, "notes_on_the_results": {"notes": ["Every transition is moved up by 1.14 eV, which makes the least direct gap 2.33 eV, as in HSE06. The band gap in HSE06 is 2.23 eV, and without phonons nothing is absorbed between the two.", "The transition across r²SCAN's least direct gap is weak: its Kane energy 2|p|²/m is 0.03 eV, as a mean over polarisations (0.05 across c and 0.00 along c). No transition at that point up to 3.0 eV higher has a mean Kane energy of 1 eV.", "Some polarisation reaches 1 per μm at 2.33 eV, and at 2.86 eV all of them do, a spread of 0.53 eV. By axis, it is first reached at 2.33 eV across c and 2.86 eV along c.", "Up to 9 eV, the mean ε₂, smoothed by 0.1 eV, has 5 peaks, of which the lowest in energy and the most prominent are 2.0 at 2.9 eV, 3.3 at 4.1 eV, 1.8 at 6.7 eV and 3.6 at 7.6 eV.", "The mean index rises by 0.1910 from 656 to 486 nm, for an Abbe number of 6.0, which doesn't count, since the crystal absorbs at or near those wavelengths.", "Sunlight (AM1.5G) offers 10.1 mA/cm² above the band gap of 2.23 eV, of which a film 500 nm thick on a mirror, with no reflection at its front, absorbs 8.1 by direct transitions. With only the radiative loss of a perfect absorber with that gap, a film's efficiency would be 14.3%.", "In a magnet one shift for all transitions is crude, and those within an ion's own shell, which colour many such crystals, are missing. Its magnetic order, with its orbitals, has less symmetry than the given structure, and so adds to any difference between polarisations. Domains, or warmth, would average that part out. With Tl, spin–orbit coupling could lower the edge by anything from almost nothing to about 1.2 eV, and no value from this spectrum is corrected for that. If p, d or f levels of Tl and Os form a band edge, spin–orbit coupling mixes them, which can brighten a weak or forbidden transition, though not one that parity forbids, and can shrink the spread between polarisations.", "The order of its spins splits polarisations that the given structure makes alike, so the spread of the onsets is unsure, and the birefringence may owe something to that order.", "The remaining notes are on the crystal's structure and ground state.", "A non-collinear magnetic order, of which none was calculated, is likely to be lower.", "In its magnetic order, a distortion shifts atoms by up to 0.01 Å, which is averaged out in the structure that is given.", "Without a U, the gap in r²SCAN of a compound with moments on an open d shell can be several times too narrow."]}, "run_times": {"this_property": ["HSE06 single point with band energies (24 atoms, 40 k-points, bands at 6 k-points, spin-polarised): 61 s on 32 vCPUs (AMD EPYC).", "r²SCAN single point with independent-particle optics (24 atoms, 144 k-points, 171 bands, k·p interpolation between the k-points, spin-polarised): 1.8 min on 16 vCPUs (Intel Xeon).", "r²SCAN single point with independent-particle optics (24 atoms, 144 k-points, 1 k-point for the optics, 42 empty bands, spin-polarised): 67 s on 16 vCPUs (Intel Xeon).", "Together these used 79 vCPU-minutes."]}}